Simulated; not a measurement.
{"formula": "RbCr2HfO8", "space_group": "C2/m", "property": "Bader charges", "method": {"name": "r²SCAN+U (U = 1 eV on Cr), with Bader's analysis of the density", "program": "our DFT code", "known_error": "In our tests on over 100 crystals, our DFT code's and VASP's mean charges of an element differed by 0.01 e in the median, and by about 0.3 e at most, in perchlorates, where our DFT code's match a calculation with all the electrons."}, "notes": ["Sites are numbered by element in the order of the structure's list, and are given only where an element's atoms differ by 0.05 e or more.", "A Bader charge is not an oxidation state: in a salt it's usually smaller, and in an alloy it also counts how the atoms share the space.", "Our own script averages the atoms' charges, and gives any maximum of the density on a bond between two like atoms of a non-metal or metalloid to those atoms.", "Electrons between the atoms, as in an electride, count as an atom's unless the density has a maximum there.", "The values leave out spin–orbit coupling.", "The remaining notes are on the crystal's structure and ground state.", "r²SCAN+U can choose the wrong magnetic order, or give one to a crystal that really has none."], "caution": "The crystal's structure or ground state is in some doubt; see the notes after the results.", "structure": {"cell": {"a": 9.253, "b": 5.638, "c": 8.086, "beta": 93.91}, "sites": [["Rb", "2a", 0, 0, 0], ["Cr", "4i", 0.3631, 0, 0.7154], ["Hf", "2c", 0, 0, 0.5], ["O", "4i", 0.2129, 0, 0.587], ["O", "4i", 0.3215, 0, 0.904], ["O", "8j", 0.0409, 0.2539, 0.3241]], "relaxed_in": "r²SCAN+U (U = 1 eV on Cr)", "starting_structure": "a calculated one from the Alexandria database"}, "values": {"mean_charges_e": {"Rb": 0.91, "Cr": 2.18, "Hf": 2.76, "O": -1.0}, "charges_of_unlike_sites_e": {"O1": -1.04, "O2": -0.83, "O3": -1.08}, "mean_basin_volumes_Å3": {"Rb": 27.3, "Cr": 7.6, "Hf": 10.1, "O": 18.0}}, "ground_state": {"method": "r²SCAN+U", "program": "our DFT code", "energy_above_hull_meV_per_atom": 67, "magnetic_order": "ferromagnetic", "kind_of_order_is_decided_in_this_method": false}, "notes_on_the_results": {"notes": ["The basins leave out 7% of the cell, where the density is under 0.001 electrons per bohr³.", "The remaining notes are on the crystal's structure and ground state.", "The magnetic order is undecided, since the lowest states are too close to rank with confidence.", "The ground state's Fermi level lies about 0.4 eV above a gap of about 2.1 eV, with 1 electron between them for every 12 atoms.", "The crystal comes out as a metal with its U, which suits insulators: a U favours moments, and an order of charges or orbitals that would open a gap can be missed."]}, "run_times": {"this_property": ["Our DFT code, r²SCAN+U single point with Bader charges (12 atoms, 480 k-points, spin-polarised): 63 s on 16 vCPUs (Intel Xeon)."]}}